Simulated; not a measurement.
{"formula": "Pd7InSe2", "space_group": "I4/mmm", "property": "optical response and colour of a metal", "method": {"name": "r²SCAN", "program": "dft", "known_error": "In our tests on 21 metals, its reflectance near 633 nm missed the measured one by 4 percentage points in the median, but by 19 to 28 in copper, TiN and AuAl₂, and in an earlier test by 38 in VN."}, "notes": ["The spectrum is that of independent particles, without local fields or spin–orbit coupling. The free electrons' damping isn't calculated, but taken as 0.1 eV. The transitions between bands are smeared by 0.1 eV, and their lifetimes, which would smooth peaks and dips, are left out.", "A reflectance is a flat surface's at normal incidence, and the colour is that of its mirror reflection in daylight. They and ε are means over polarisations. The film is free-standing and has that mean ε, and the sunlight is AM1.5G. The sphere is far smaller than the wavelength, and a value for a range is a mean over photon energy.", "The lowest plasmon is taken as the first energy at which ε₁ rises through zero with an ε₂ under 2, or under 5 if that zero is sharp."], "values": {"unscreened_plasma_energy_of_free_electrons_eV": 3.38, "least_unscreened_plasma_energy_over_polarisations_eV": 3.3, "polarisation_of_plasmon_and_onset": "none, as they are those of the mean ε", "lowest_plasmon_eV": null, "interband_onset_eV": null, "reflectance_percent": {"450 nm": 53, "550 nm": 55, "633 nm": 61, "650 nm": 62}, "permittivity_at_633_nm": {"ε1": -7.2, "ε2": 17}, "interband_ε2": {"0.5 eV": 58, "0.75 eV": 47, "1 eV": 47, "1.25 eV": 38, "1.5 eV": 31, "2 eV": 16, "3 eV": 9.3, "5 eV": 5.1}, "plasmonic_quality_−ε1/ε2_at_633_nm": 0.42, "colour_CIELAB": {"L*": 80, "a*": 1, "b*": 3, "C*": 3}, "sunlight_absorbed_by_an_opaque_piece_percent": 39, "daylight_through_a_10_nm_film_percent": 28, "width_of_hyperbolic_range_eV": 0.0, "absorption_of_a_small_sphere_in_water_um2_per_um3": {"400 to 700 nm": 21, "700 to 1350 nm": 4.4}, "mean_interband_ε2_from_800_to_2500_nm": 44}, "structure": {"cell": {"a": 4.082, "c": 20.321}, "sites": [["Pd", "2a", 0, 0, 0], ["Pd", "4d", 0, 0.5, 0.25], ["Pd", "8g", 0, 0.5, 0.0961], ["In", "2b", 0, 0, 0.5], ["Se", "4e", 0, 0, 0.1715]], "relaxed_in": "r²SCAN", "starting_structure": "a calculated one from the Alexandria database"}, "ground_state": {"method": "r²SCAN", "program": "dft", "energy_above_hull_meV_per_atom": 58, "magnetic_order": "none"}, "notes_on_the_results": {"notes": ["The free electrons' plasma energy is 3.38 eV (3.3 across c and 3.5 along c). The mean ε₁ first rises through zero at 0.47 eV, but with an ε₂ of 65 that is too damped to count as a plasmon. The mean ε has no plasmon up to 24 eV.", "The mean ε₂ of the transitions between bands is already over 1 at 0.3 eV, the lowest energy that is looked at, so no onset is given.", "At 633 nm, depending on the polarisation, it reflects 58% across c and 65% along c, a contrast of 7 points.", "Between 0.5 and 5 eV, a small sphere of it in water absorbs with its most prominent peak at 4.36 eV, where its cross-section for each volume is 74 μm² per μm³ and ε is −0.93 + 4.7i. The sphere's plasmon needs ε₁ near −3.5 and a small ε₂.", "From 0.62 eV to 1.12 eV, ε₁ is negative for one polarisation and positive for another, and that is the widest of several such stretches. But to count as hyperbolic it has to be larger in size than ε₂ in both, and no such range is 0.05 eV wide. Within that stretch it comes nearest at 1.06 eV, where ε is −4.2 + 40i across c and 6.2 + 58i along c."]}, "run_times": {"this_property": ["r²SCAN single point with independent-particle optics (10 atoms, 512 k-points, 174 bands, k·p interpolation between the k-points): 3.4 min on 4 vCPUs (AMD EPYC)."]}}